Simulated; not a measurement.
{"formula": "Sc5SnSi2", "space_group": "I4/mcm", "property": "Bader charges", "method": {"name": "r²SCAN, with Bader's analysis of the density", "program": "our DFT code", "known_error": "In our tests on over 100 crystals, our DFT code's and VASP's mean charges of an element differed by 0.01 e in the median, and by about 0.3 e at most, in perchlorates, where our DFT code's match a calculation with all the electrons."}, "notes": ["Sites are numbered by element in the order of the structure's list, and are given only where an element's atoms differ by 0.05 e or more.", "A Bader charge is not an oxidation state: in a salt it's usually smaller, and in an alloy it also counts how the atoms share the space.", "Our own script averages the atoms' charges, and gives any maximum of the density on a bond between two like atoms of a non-metal or metalloid to those atoms.", "Electrons between the atoms, as in an electride, count as an atom's unless the density has a maximum there.", "The values leave out spin–orbit coupling."], "caution": "The crystal's structure or ground state is in some doubt; see the notes after the results.", "structure": {"cell": {"a": 7.236, "c": 12.795}, "sites": [["Sc", "4c", 0, 0, 0], ["Sc", "16l", 0.1621, 0.6621, 0.1405], ["Sn", "4a", 0, 0, 0.25], ["Si", "8h", 0.3656, 0.8656, 0]], "relaxed_in": "r²SCAN", "starting_structure": "a calculated one from the Alexandria database"}, "values": {"mean_charges_e": {"Sc": 1.32, "Sn": -2.42, "Si": -2.1}, "charges_of_unlike_sites_e": {"Sc1": 1.42, "Sc2": 1.3}, "mean_basin_volumes_Å3": {"Sc": 13.8, "Sn": 40.9, "Si": 28.7}}, "ground_state": {"method": "r²SCAN", "program": "our DFT code", "energy_above_hull_meV_per_atom": 30, "magnetic_order": "ferromagnetic"}, "notes_on_the_results": {"notes": ["The remaining notes are on the crystal's structure and ground state.", "DFT often gives a metal weak moments that the real one lacks, so this one's may not be real."]}, "run_times": {"this_property": ["Our DFT code, r²SCAN single point with Bader charges (16 atoms, 245 k-points, spin-polarised): 41 s on 16 vCPUs (AMD EPYC)."]}}